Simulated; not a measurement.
{"formula": "LaRhIn2", "space_group": "Cmcm", "property": "relaxed structure and formation energy", "method": {"name": "r²SCAN", "program": "dft", "known_error": "On alloys and other crystals with few anions or none in our tests, it missed measured formation enthalpies by 0.05 eV per atom and volumes by 1.5% on average."}, "notes": ["A learned potential took the relaxation's first steps, and DFT finished it. No distortion of lower symmetry was looked for, except any that an order of spins or orbitals brings, so the crystal may be unstable against one.", "The hull is built from a list of measured and predicted phases of these elements, in the same method. Most of those were relaxed by a learned potential and then loosely by DFT, which in a few left the potential's cell as it was.", "In our tests the cohesive energies of 22 transition metals missed by 0.4 eV per atom on average, and a compound carries its elements' errors in proportion.", "The states at the Fermi level are averaged over about 0.1 eV.", "The formation energy is relative to double hcp La, fcc Rh and tetragonal In.", "Our list of phases has no other structure of this formula, so none was compared."], "values": {"formation_energy_eV_per_atom": -0.773, "energy_above_hull_meV_per_atom": 0, "cohesive_energy_eV_per_atom": 4.31, "band_gap_eV": 0.0, "states_at_fermi_level_per_eV_per_atom": 0.4, "unenhanced_sommerfeld_coefficient_mJ_per_K2_per_mol_of_atoms": 0.94, "density_g_per_cm3": 8.42, "volume_Å3_per_atom": 23.23, "magnetic_order": "none", "dimensions_of_bonding": 3, "is_polar": false, "nearest_neighbours_Å": {"La–Rh": 2.66, "Rh–In": 2.83}, "neighbours": {"La": "3 Rh (1 at 2.66 and 2 at 3.34 Å) and 10 In (2 at 3.35, 4 at 3.43 and 4 at 3.52 Å)", "Rh": "3 La (1 at 2.66 and 2 at 3.34 Å) and 6 In (2 at 2.83 and 4 at 2.84 Å)", "In": "3 Rh (1 at 2.83 and 2 at 2.84 Å), 4 In (2 at 3.16, 1 at 3.17 and 1 at 3.19 Å) and 5 La (1 at 3.35, 2 at 3.43 and 2 at 3.52 Å)"}, "lowest_mixture_of_other_formulas": [{"formula": "LaRhIn4", "space_group": "Cmcm", "share_of_atoms": 0.5, "formation_energy_eV_per_atom": -0.627, "structure_is_from": "Alexandria"}, {"formula": "LaRhIn", "space_group": "Pnma", "share_of_atoms": 0.5, "formation_energy_eV_per_atom": -0.824, "structure_is_by_analogy": true}], "energy_above_that_mixture_meV_per_atom": -47}, "measured": ["Measured at an unlisted temperature: a = 4.482 Å, b = 10.257 Å and c = 7.951 Å (Zeitschrift für Naturforschung B 57, 798, 2002; COD 7222787). The relaxed volume is 1.7% larger. In the measured cell, the relaxed fractional coordinates put every atom within 0.11 Å of its measured place.", "Measured: volume 22.85 Å³/atom (diffraction)."], "structure": {"cell": {"a": 4.582, "b": 10.181, "c": 7.968}, "sites": [["La", "4c", 0, 0.0605, 0.25], ["Rh", "4c", 0, 0.7997, 0.25], ["In", "8f", 0, 0.3494, 0.0496]], "relaxed_in": "r²SCAN", "before_relaxation": {"source": "a measured one from the Crystallography Open Database", "space_group": "Cmcm", "cell": {"a": 4.482, "b": 10.257, "c": 7.951}, "sites": [["La", "4c", 0, 0.0644, 0.25], ["Rh", "4c", 0, 0.7893, 0.25], ["In", "8f", 0, 0.3517, 0.051]]}}, "notes_on_the_results": {"notes": ["The relaxed crystal is itself among the listed phases, one from the Materials Project, and the Materials Project or the COD lists a sample in its space group.", "No lower state came from starting with parallel spins."]}, "run_times": {"relaxation_and_ground_state": ["r²SCAN single point, 2 runs (8 atoms): 7 s (192 k-points, light settings) and 37 s (75 k-points, spin-polarised) on 4 vCPUs.", "r²SCAN single point (8 atoms, 192 k-points, spin-polarised, light settings): 5 s on one H100 GPU.", "r²SCAN single point, 2 runs (8 atoms): 6 s (480 k-points) and 9 s (192 k-points, spin-polarised, light settings) on 16 vCPUs (AMD EPYC).", "r²SCAN relaxation (8 atoms, 240 k-points, 7 steps): 25 s on 16 vCPUs (Intel Xeon Platinum 8488C).", "r²SCAN single point with band energies (8 atoms, 240 k-points, bands at 244 k-points): 2.1 min on 4 vCPUs (AMD EPYC 7R43).", "Together these used 22 vCPU-minutes and 5 s of an H100."]}}